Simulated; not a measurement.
{"formula": "CrFeB", "space_group": "C2/m", "property": "relaxed structure and formation energy", "method": {"name": "r²SCAN", "program": "dft", "known_error": "On magnetic metals in our tests, it missed measured formation enthalpies by 0.08 eV per atom and volumes by 2% on average. Its competing phases and elements may have used any of our builds. Put on one zero, their energies agreed within 0.13 meV per atom in nine of ten, but about one magnetic run in fifty ended in another state."}, "notes": ["A learned potential took the relaxation's first steps, and DFT finished it. No distortion of lower symmetry was looked for, except any that an order of spins or orbitals brings, so the crystal may be unstable against one.", "The hull is built from a list of measured and predicted phases of these elements, in the same method. Most of those were relaxed by a learned potential and then loosely by DFT, which in a few left the potential's cell as it was.", "In our tests the cohesive energies of 22 transition metals missed by 0.4 eV per atom on average, and a compound carries its elements' errors in proportion.", "The states at the Fermi level are averaged over about 0.1 eV.", "The formation energy is relative to antiferromagnetic bcc Cr, ferromagnetic bcc Fe and α-rhombohedral B.", "r²SCAN puts the magnetic metals Cr, Fe and Co too low in energy beside many of their compounds, so one that has been made can seem unstable, most of all where that element is among its competing phases. In our tests, the formation energies of CoSb, Co₂P, Zr₂Co, HfCo₂, FeGe, FeSi and Cr₃Si lay about 0.1 to 0.2 eV per atom above measured ones, but those of Pt's alloys with Cr or Fe (CrPt₃, FePt, FePt₃ and Fe₃Pt) lay about as far below.", "r²SCAN can give a metal moments that are too large, or that the real one lacks, and can choose the wrong order."], "values": {"formation_energy_eV_per_atom": -0.184, "energy_above_hull_meV_per_atom": 99, "cohesive_energy_eV_per_atom": 4.97, "band_gap_eV": 0.0, "states_at_fermi_level_per_eV_per_atom": 0.51, "unenhanced_sommerfeld_coefficient_mJ_per_K2_per_mol_of_atoms": 1.21, "density_g_per_cm3": 7.0, "volume_Å3_per_atom": 9.39, "magnetic_order": "antiferromagnetic", "kind_of_order_is_decided_in_this_method": true, "net_moment_μB_per_formula_unit": 0.0, "dimensions_of_bonding": 3, "is_polar": false, "nearest_neighbours_Å": {"B–B": 1.79, "Fe–B": 2.07, "Cr–B": 2.17}, "neighbours": {"Cr": "5 B (2 at 2.17, 2 at 2.22 and 1 at 2.39 Å), 6 Fe at 2.53 to 2.79 Å and 5 Cr (2 at 2.59, 1 at 2.75 and 2 at 2.91 Å)", "Fe": "3 B (2 at 2.07 and 1 at 2.22 Å), 5 Fe (2 at 2.39, 1 at 2.45 and 2 at 2.91 Å) and 6 Cr at 2.53 to 2.79 Å", "B": "1 B at 1.79 Å, 3 Fe (2 at 2.07 and 1 at 2.22 Å) and 5 Cr (2 at 2.17, 2 at 2.22 and 1 at 2.39 Å)"}, "lowest_mixture_of_other_formulas": [{"formula": "CrB", "space_group": "I4_1/amd", "share_of_atoms": 0.667, "formation_energy_eV_per_atom": -0.424, "structure_is_from": "the Materials Project"}, {"formula": "Fe", "share_of_atoms": 0.333}], "energy_above_that_mixture_meV_per_atom": 99}, "structure": {"cell": {"a": 8.103, "b": 2.913, "c": 5.778, "beta": 124.31}, "sites": [["Cr", "4i", 0.0909, 0, 0.3586], ["Fe", "4i", 0.3239, 0, 0.9186], ["B", "4i", 0.3779, 0, 0.3402]], "relaxed_in": "r²SCAN", "before_relaxation": {"source": "a calculated one from the Alexandria database", "space_group": "C2/m", "cell": {"a": 8.047, "b": 2.909, "c": 5.781, "beta": 125.9}, "sites": [["Cr", "4i", 0.0825, 0, 0.3497], ["Fe", "4i", 0.3272, 0, 0.9203], ["B", "4i", 0.3729, 0, 0.34]]}}, "notes_on_the_results": {"notes": ["Another structure of this formula, one from OQMD in space group Ima2, lies 16 meV per atom above the crystal."]}, "run_times": {"relaxation_and_ground_state": ["The learned potential PET-OMat, first guess at the structure, which DFT may not use (6 atoms): 11 s on 4 vCPUs (Intel Xeon).", "r²SCAN single point, 21 runs (6 atoms): from 10 s (576 k-points, light settings) to 64 s (525 k-points, spin-polarised, light settings) on 4 vCPUs (Intel Xeon), summing to 9.5 min.", "r²SCAN single point, 31 runs (spin-polarised): from 5 s (12 atoms, 324 k-points, light settings) to 22 s (12 atoms, 750 k-points) on 16 vCPUs (Intel Xeon), summing to 6.2 min.", "r²SCAN relaxation, 6 runs (spin-polarised): from 15 s (6 atoms, 756 k-points, 7 steps) to 32 s (12 atoms, 405 k-points, 7 steps) on 16 vCPUs (Intel Xeon), summing to 2.3 min.", "r²SCAN single point with band energies (12 atoms, 750 k-points, bands at 482 k-points, spin-polarised): 56 s on 16 vCPUs (Intel Xeon).", "Together these used 3.2 vCPU-hours."]}}